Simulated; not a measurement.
{"formula": "Sc5Mg4Au", "space_group": "P4/mmm", "property": "optical response and colour of a metal", "method": {"name": "r²SCAN", "program": "dft", "known_error": "In our tests on 21 metals, its reflectance near 633 nm missed the measured one by 4 percentage points in the median, but by 19 to 28 in copper, TiN and AuAl₂, and in an earlier test by 38 in VN."}, "notes": ["The spectrum is that of independent particles, without local fields or spin–orbit coupling. The free electrons' damping isn't calculated, but taken as 0.1 eV. The transitions between bands are smeared by 0.1 eV, and their lifetimes, which would smooth peaks and dips, are left out.", "A reflectance is a flat surface's at normal incidence, and the colour is that of its mirror reflection in daylight. They and ε are means over polarisations. The film is free-standing and has that mean ε, and the sunlight is AM1.5G. The sphere is far smaller than the wavelength, and a value for a range is a mean over photon energy.", "These are the figures of the magnetic order that is given, and can change much with that order. The plasma energy and colour can be far off if the moments are false.", "The lowest plasmon is taken as the first energy at which ε₁ rises through zero with an ε₂ under 2, or under 5 if that zero is sharp. The strongest peak of energy loss can lie far higher. Over 8 eV ε₁ often grazes zero, so the plasmon can be many eV wide, and another zero could have counted. Its energy hasn't been tested against measurement."], "caution": "The crystal's structure or ground state is in some doubt; see the notes after the results.", "structure": {"cell": {"a": 3.53, "c": 17.897}, "sites": [["Sc", "1a", 0, 0, 0], ["Sc", "2g", 0, 0, 0.2075], ["Sc", "2g", 0, 0, 0.4123], ["Mg", "2h", 0.5, 0.5, 0.1036], ["Mg", "2h", 0.5, 0.5, 0.3082], ["Au", "1d", 0.5, 0.5, 0.5]], "relaxed_in": "r²SCAN", "starting_structure": "a calculated one from the Alexandria database"}, "values": {"unscreened_plasma_energy_of_free_electrons_eV": 3.54, "least_unscreened_plasma_energy_over_polarisations_eV": 3.12, "polarisation_of_plasmon_and_onset": "across c", "lowest_plasmon_eV": 11.99, "interband_onset_eV": null, "reflectance_percent": {"450 nm": 54, "550 nm": 54, "633 nm": 55, "650 nm": 55}, "permittivity_at_633_nm": {"ε1": -3.3, "ε2": 17}, "interband_ε2": {"0.5 eV": 42, "0.75 eV": 28, "1 eV": 20, "1.25 eV": 18, "1.5 eV": 19, "2 eV": 16, "3 eV": 7.2, "5 eV": 7.8}, "plasmonic_quality_−ε1/ε2_at_633_nm": 0.2, "colour_CIELAB": {"L*": 79, "a*": 1, "b*": 1, "C*": 1}, "sunlight_absorbed_by_an_opaque_piece_percent": 43, "daylight_through_a_10_nm_film_percent": 31, "width_of_hyperbolic_range_eV": 0.0, "absorption_of_a_small_sphere_in_water_um2_per_um3": {"400 to 700 nm": 24, "700 to 1350 nm": 7.5}, "mean_interband_ε2_from_800_to_2500_nm": 23}, "ground_state": {"method": "r²SCAN", "program": "dft", "energy_above_hull_meV_per_atom": 32, "magnetic_order": "ferrimagnetic", "kind_of_order_is_decided_in_this_method": false}, "notes_on_the_results": {"notes": ["The free electrons' plasma energy is 3.54 eV (3.7 across c and 3.1 along c). The plasmon is given for light polarised across c, where the crystal conducts best. That polarisation's ε₁ first rises through zero at 3.99 eV, but with an ε₂ of 4.3 that is too damped to count as a plasmon. With such a loss a zero counts only if its width is under a fifth of its energy, and this one's width is 1.54 eV. The lowest zero that is sharp, or has little loss, is the plasmon at 11.99 eV.", "Up to 8 eV, the mean ε₂ of the transitions between bands has a local peak of 9.8 at 5.4 eV. For light polarised across c, the ε₂ of the transitions between bands is already over 1 at 0.3 eV, the lowest energy that is looked at, so no onset is given. A clear window, in which it stays under 1 just above the plasmon, is looked for only where the plasmon lies under 5 eV.", "At 633 nm, depending on the polarisation, it reflects 54% across c and 57% along c, a contrast of 4 points by the unrounded values.", "Between 0.5 and 5 eV, a small sphere of it in water absorbs with its most prominent peak at 3.31 eV, where its cross-section for each volume is 67 μm² per μm³ and ε is −1.9 + 4.5i for the polarisation that absorbs most. The sphere's plasmon needs ε₁ near −3.5 and a small ε₂.", "From 3.54 eV to 3.99 eV, ε₁ is negative for one polarisation and positive for another, and that is the widest of several such stretches. But to count as hyperbolic it has to be larger in size than ε₂ in both, and no such range is 0.05 eV wide. Within that stretch it comes nearest at 3.60 eV, where ε is −0.42 + 5.1i across c and 0.40 + 4.4i along c.", "The remaining notes are on the crystal's structure and ground state.", "The magnetic order is undecided, since the lowest states are too close to rank with confidence. DFT often gives a metal weak moments that the real one lacks, so this one's may not be real."]}, "run_times": {"this_property": ["r²SCAN single point with independent-particle optics (10 atoms, 392 k-points, 150 bands, k·p interpolation between the k-points, spin-polarised): 60 s on 16 vCPUs (AMD EPYC)."]}}